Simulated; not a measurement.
{"reaction": "W(iPr)Cl5 → WCl5 + iPr", "what": "Loss of iPr from pentachloro(isopropyl)tungsten as a radical, in the gas", "ligands": {"iPr": "isopropyl"}, "about": "Each species is calculated as one uncharged molecule in vacuum, in its lowest form found, whatever its form in a real solid, liquid or vapour. Molecules are chosen to fill series, and some have never been made.", "series": ["Loss of X from WCl5X as a radical, in the gas"], "method": {"program": "The DFT code, in Gaussian basis sets, with all electrons and scalar relativity (X2C).", "structures": "Shapes, conformers and spins were searched with the learned potential OrbMol-v2. The lowest few of each spin were then relaxed in PBE0-D3(BJ), which also gave the harmonic vibrations. That used x2c-TZVPPall on C and H, and the energies' basis on other atoms.", "energies": "Single points on those structures, each with a search for lower electronic states, in x2c-TZVPPall (quadruple zeta from K on) with added diffuse functions, and with no counterpoise correction. Open shells are unrestricted, and so is a singlet where that lowers it. Each species has the spin that is lowest in ωB97M-V, which is the main method. ωB97M(2) is a double hybrid. Its second-order term can fail badly for a partly filled d shell, above all in the first row.", "CCSD(T)": "On restricted Hartree–Fock orbitals, in x2c-TZVPPall, plus MP2's change on going to x2c-QZVPPall with added diffuse functions. Hf to Hg instead have cc-pwCVTZ-PP and cc-pwCVQZ-PP, with core potentials. The valence is correlated, with any shells just under it, and the rest is frozen. It isn't extrapolated to a complete basis.", "thermal_terms": "An ideal gas at 1 bar, of rigid rotors with PBE0-D3(BJ)'s unscaled harmonic vibrations. The entropy of modes under about 100 cm⁻¹ is damped by Grimme's formula. Only one conformer counts, so entropies and free energies of floppy molecules are rough. All the methods share these terms, and the spin–orbit shift.", "charges_and_bond_orders": "Intrinsic charges and spin populations come from the DFT code's own form of intrinsic atomic orbitals, and bond orders are Wiberg–Mayer indices in similar orbitals.", "spin_orbit_coupling": "Its shift is that of self-consistent two-component PBE0, in a triple-zeta basis with spin–orbit core potentials on heavy atoms. A light degenerate radical has its first-order lowering instead, and a free F, Cl or Br atom has its hydride's shift plus that lowering (an atom's from the DFT code's built-in PBE atom)."}, "check_against_measurements": "On 30 measured transition metals' bond enthalpies (nearly all to F, Cl or methyl, and none of them to Zr or Hf), ωB97M-V is off by a mean of 18 kJ/mol (4.8%), and passes the marks that were set beforehand. Its changes between like molecules are 23% off, and 47 of the 49 clear ones have the right sign. The other methods' mean errors are PBE0-D3(BJ) 3.7%, r²SCAN-D4 6.2%, ωB97M(2) 5.3%, CCSD(T) 3.8% on 25. CCSD(T)'s leaves out 1 case with a free Cu atom or opposed spins, withheld by a rule made after this check showed that such values can be far off.", "check_of_the_search": "Of 139 random reactions that were searched again, with 2.5 times the effort and other random starts, 0 of 263 species and 2 of 32 saddles came out over 4 kJ/mol lower. The largest fall in a barrier was 41 kJ/mol (13%). The reaction enthalpies moved by a mean of 0.1 kJ/mol (0.04%). That leaves out 1 whose repeat hadn't ended.", "doubts": ["WCl5 has a degenerate ground state, whose spin–orbit lowering (about 13 kJ/mol to first order) is treated only roughly, and may be missed in part or wholly. Every method shares that error."], "products_less_reactants": {"enthalpy_at_298_K_kJ_per_mol": {"ωB97M-V": 66.4, "PBE0-D3(BJ)": 72.9, "r²SCAN-D4": 74.5, "ωB97M(2)": 94.5, "CCSD(T)": 89.4}, "agreement": "The 5 values agree on its sign. They span 28 kJ/mol, or 42% of ωB97M-V's.", "its_parts_kJ_per_mol": {"ωB97M-V electronic energy": 85.8, "spin–orbit shift": -7.9, "PBE0-D3(BJ) zero-point energy": -15.3, "heating to 298 K": 3.7}, "PBE0-D3(BJ)_entropy_at_298_K_J_per_mol_K": 195, "ωB97M-V_Gibbs_energy_at_1_bar_kJ_per_mol": {"298 K": 8, "500 K": -30, "700 K": -68}, "D3(BJ)_dispersion's_part_of_PBE0's_value_kJ_per_mol": 28.2}, "the_broken_bond_in_PBE0-D3(BJ)": {"ligand": "iPr", "distances_Å": {"W–C": 2.178}, "bond_order": 0.8, "relaxed_force_constant_N_per_m": 137, "ligand's_intrinsic_charge_e": -0.06, "ligand's_Bader_charge_e": -0.1, "electronic_energy_to_part_the_unrelaxed_fragments_kJ_per_mol": 216, "their_relaxation_afterwards_kJ_per_mol": {"the rest": -90, "the ligand": -33}}, "ceilings_on_the_rate": {"method": "A rough ceiling, as no path was searched: the equilibrium constant, times the rate at which the two products would rejoin if every collision of hard spheres 5 Å across did so, and at most kT/h. A barrier to rejoining, a change of spin or the need to line up makes the real rate lower, perhaps by powers of ten. It's the forward rate alone, in the high-pressure limit, so a small molecule at a reactor's pressure can be far slower, and a surface far faster. The rates aren't checked against measurements, and an error of 10 kJ/mol changes one 8-fold at 300 °C. The methods share their entropies, whose error can be tenfold too, and isn't in the spread.", "200 °C": {"log10_of_the_rate_per_s": {"ωB97M-V": 12.6, "PBE0-D3(BJ)": 11.9, "r²SCAN-D4": 11.7, "ωB97M(2)": 9.5, "CCSD(T)": 10.0}, "spread_across_methods_in_powers_of_ten": 3.1, "in_ωB97M-V": {"set_by": "the products' parting", "ΔH_kJ_per_mol": 65, "log10_of_the_prefactor_of_exp(−ΔH/RT)_per_s": 19.8}}, "300 °C": {"log10_of_the_rate_per_s": {"ωB97M-V": 13.1, "PBE0-D3(BJ)": 13.1, "r²SCAN-D4": 13.0, "ωB97M(2)": 11.2, "CCSD(T)": 11.7}, "spread_across_methods_in_powers_of_ten": 1.9, "at the cap that kT/h sets": ["ωB97M-V", "PBE0-D3(BJ)"]}, "400 °C": {"log10_of_the_rate_per_s": {"ωB97M-V": 13.1, "PBE0-D3(BJ)": 13.1, "r²SCAN-D4": 13.1, "ωB97M(2)": 12.4, "CCSD(T)": 12.8}, "spread_across_methods_in_powers_of_ten": 0.8, "at the cap that kT/h sets": ["ωB97M-V", "PBE0-D3(BJ)", "r²SCAN-D4"]}}, "species": [{"species": "W(iPr)Cl5", "name": "pentachloro(isopropyl)tungsten", "formula": "C3H7Cl5W", "spin": "singlet", "starts_relaxed": {"by the learned potential": 24, "by DFT, until clearly higher": 1}, "in_PBE0-D3(BJ)": {"bonds_to_the_centre": [{"ligand": "iPr", "count": 1, "distances_Å": {"W–C": 2.178}, "bond_order": 0.8, "relaxed_force_constant_N_per_m": 137, "ligand's_intrinsic_charge_e": -0.06}, {"ligand": "Cl", "count": 1, "distances_Å": {"W–Cl": 2.347}, "bond_order": 0.81, "relaxed_force_constant_N_per_m": 148, "ligand's_intrinsic_charge_e": -0.32}, {"ligand": "Cl", "count": 2, "distances_Å": {"W–Cl": 2.282}, "bond_order": 1.0, "relaxed_force_constant_N_per_m": 208, "ligand's_intrinsic_charge_e": -0.21}, {"ligand": "Cl", "count": 1, "distances_Å": {"W–Cl": 2.3}, "bond_order": 0.86, "relaxed_force_constant_N_per_m": 202, "ligand's_intrinsic_charge_e": -0.3}, {"ligand": "Cl", "count": 1, "distances_Å": {"W–Cl": 2.269}, "bond_order": 0.97, "relaxed_force_constant_N_per_m": 216, "ligand's_intrinsic_charge_e": -0.22}], "angles_degrees": {"C–W–Cl": [77, 82, 87, 113, 154], "Cl–W–Cl": [80, 85, 87, 90, 92, 100, 104, 162, 169]}, "centre's_charge_e": {"intrinsic": 1.35, "Bader": 2.43}, "dipole_moment_D": 3.01, "highest_filled_level_eV": -7.87, "orbital_gap_eV": 3.39, "zero_point_energy_kJ_per_mol": 263.2, "entropy_at_298_K_J_per_mol_K": 498, "strongest_harmonic_infrared_bands_[cm⁻¹,km/mol]": [[317, 31], [336, 57], [372, 118], [384, 117], [1150, 77]], "atoms_Å": "W 0.000 0.000 0.000; C 0.475 -0.335 -3.209; C 0.525 -1.003 -1.861; C -0.429 -2.203 -1.774; H 1.077 0.573 -3.225; H -0.545 -0.084 -3.500; H 0.881 -1.016 -3.963; H 1.544 -1.338 -1.673; H -1.465 -1.925 -1.968; H -0.117 -2.897 -2.564; H -0.377 -2.756 -0.837; Cl 1.851 1.222 -0.768; Cl -0.073 1.790 1.413; Cl 1.410 -1.462 1.025; Cl -1.663 -1.076 1.168; Cl -1.632 0.870 -1.314"}}, {"species": "WCl5", "name": "tungsten pentachloride", "formula": "Cl5W", "spin": "doublet", "⟨S²⟩_in_ωB97M-V": 0.755, "starts_relaxed": {"by the learned potential": 16, "by DFT, until clearly higher": 6}, "in_PBE0-D3(BJ)": {"bonds_to_the_centre": [{"ligand": "Cl", "count": 2, "distances_Å": {"W–Cl": 2.3}, "bond_order": 0.88, "relaxed_force_constant_N_per_m": 226, "ligand's_intrinsic_charge_e": -0.32}, {"ligand": "Cl", "count": 2, "distances_Å": {"W–Cl": 2.233}, "bond_order": 1.04, "relaxed_force_constant_N_per_m": 250, "ligand's_intrinsic_charge_e": -0.21}, {"ligand": "Cl", "count": 1, "distances_Å": {"W–Cl": 2.219}, "bond_order": 1.07, "relaxed_force_constant_N_per_m": 264, "ligand's_intrinsic_charge_e": -0.18}], "angles_degrees": {"Cl–W–Cl": [89, 91, 116, 122, 177]}, "centre's_charge_e": {"intrinsic": 1.24, "Bader": 2.3}, "centre's_intrinsic_spin_population": 0.86, "dipole_moment_D": 0.67, "highest_filled_level_eV": -6.97, "orbital_gap_eV": 2.32, "zero_point_energy_kJ_per_mol": 17.0, "entropy_at_298_K_J_per_mol_K": 407, "strongest_harmonic_infrared_bands_[cm⁻¹,km/mol]": [[120, 22], [369, 156], [397, 149], [417, 9], [426, 81]], "atoms_Å": "W 0.000 0.000 0.000; Cl 0.737 0.326 -2.154; Cl -2.106 0.159 -0.725; Cl -0.787 -0.233 2.148; Cl 1.057 -1.947 0.122; Cl 0.979 1.917 0.596"}}, {"species": "iPr", "name": "isopropyl radical", "formula": "C3H7", "smiles": "C[CH]C", "spin": "doublet", "⟨S²⟩_in_ωB97M-V": 0.754}], "run_times": ["search over shapes, conformers and spins, with the learned potential OrbMol-v2, 3 runs (6 to 16 atoms): 12 to 65 s each on 4 vCPUs (AMD EPYC, Intel Xeon).", "PBE0-D3(BJ) relaxations and vibrations, in the DFT code (16 atoms): 589 s on 8 vCPUs (AMD EPYC).", "single points in four functionals, with PBE0's charges and bond orders, in the DFT code (16 atoms): 316 s on 8 vCPUs (AMD EPYC).", "PBE0-D3(BJ) relaxations and vibrations, in the DFT code, 2 runs (6 to 10 atoms): 15 to 1,772 s each on 4 vCPUs (AMD EPYC).", "single points in four functionals, with PBE0's charges and bond orders, in the DFT code, 2 runs (6 to 10 atoms): 28 to 186 s each on 4 vCPUs (AMD EPYC).", "PBE0 single points without and with spin–orbit coupling, in the DFT code (16 atoms): 104 s on 8 vCPUs (Intel Xeon).", "CCSD(T) in a triple-zeta basis, and MP2 in a quadruple-zeta one, in the DFT code (16 atoms): 1,074 s on 32 vCPUs (AMD EPYC).", "PBE0 single points without and with spin–orbit coupling, in the DFT code, 2 runs (6 to 10 atoms): 13 to 89 s each on 4 vCPUs (AMD EPYC).", "CCSD(T) in a triple-zeta basis, and MP2 in a quadruple-zeta one, in the DFT code (6 atoms): 639 s on 16 vCPUs (AMD EPYC).", "CCSD(T) in a triple-zeta basis, and MP2 in a quadruple-zeta one, in the DFT code (10 atoms): 24 s on 8 vCPUs (AMD EPYC).", "PBE0-D3(BJ) single points of the two unrelaxed fragments, in the DFT code (6 atoms): 30 s on 8 vCPUs (AMD EPYC)."]}